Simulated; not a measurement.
{"formula": "Hf3Ni2Si3", "space_group": "Cmcm", "property": "optical response and colour of a metal", "method": {"name": "r²SCAN", "program": "dft", "known_error": "In our tests on 21 metals, its reflectance near 633 nm missed the measured one by 4 percentage points in the median, but by 19 to 28 in copper, TiN and AuAl₂, and in an earlier test by 38 in VN."}, "notes": ["The spectrum is that of independent particles, without local fields or spin–orbit coupling. The free electrons' damping isn't calculated, but taken as 0.1 eV. The transitions between bands are smeared by 0.1 eV, and their lifetimes, which would smooth peaks and dips, are left out.", "A reflectance is a flat surface's at normal incidence, and the colour is that of its mirror reflection in daylight. They and ε are means over polarisations. The film is free-standing and has that mean ε, and the sunlight is AM1.5G. The sphere is far smaller than the wavelength, and a value for a range is a mean over photon energy.", "The lowest plasmon is taken as the first energy at which ε₁ rises through zero with an ε₂ under 2, or under 5 if that zero is sharp. The strongest peak of energy loss can lie far higher. Over 8 eV ε₁ often grazes zero, so the plasmon can be many eV wide, and another zero could have counted. Its energy hasn't been tested against measurement."], "values": {"unscreened_plasma_energy_of_free_electrons_eV": 3.35, "least_unscreened_plasma_energy_over_polarisations_eV": 2.74, "polarisation_of_plasmon_and_onset": "along b", "lowest_plasmon_eV": 19.64, "interband_onset_eV": null, "reflectance_percent": {"450 nm": 45, "550 nm": 47, "633 nm": 48, "650 nm": 48}, "permittivity_at_633_nm": {"ε1": 5.6, "ε2": 18}, "interband_ε2": {"0.5 eV": 31, "0.75 eV": 29, "1 eV": 28, "1.25 eV": 26, "1.5 eV": 23, "2 eV": 18, "3 eV": 14, "5 eV": 9.8}, "colour_CIELAB": {"L*": 75, "a*": -1, "b*": 3, "C*": 3}, "sunlight_absorbed_by_an_opaque_piece_percent": 49, "daylight_through_a_10_nm_film_percent": 26, "width_of_hyperbolic_range_eV": 0.0, "absorption_of_a_small_sphere_in_water_um2_per_um3": {"400 to 700 nm": 14, "700 to 1350 nm": 5.4}, "mean_interband_ε2_from_800_to_2500_nm": 27}, "structure": {"cell": {"a": 3.825, "b": 9.801, "c": 12.854}, "sites": [["Hf", "4c", 0, 0.1336, 0.25], ["Hf", "8f", 0, 0.4264, 0.1177], ["Ni", "8f", 0, 0.2814, 0.5881], ["Si", "4c", 0, 0.8385, 0.25], ["Si", "8f", 0, 0.1118, 0.0407]], "relaxed_in": "r²SCAN", "starting_structure": "a measured one from the Crystallography Open Database"}, "ground_state": {"method": "r²SCAN", "program": "dft", "energy_above_hull_meV_per_atom": 0, "magnetic_order": "none"}, "notes_on_the_results": {"notes": ["The free electrons' plasma energy is 3.35 eV (2.7 along a, 3.7 along b and 3.5 along c). The plasmon is given for light polarised along b, where the crystal conducts best. That polarisation's ε₁ first rises through zero at 0.92 eV, but with an ε₂ of 24 that is too damped to count as a plasmon. The lowest zero that is sharp, or has little loss, is the plasmon at 19.64 eV.", "For light polarised along b, the ε₂ of the transitions between bands is already over 1 at 0.3 eV, the lowest energy that is looked at, so no onset is given. A clear window, in which it stays under 1 just above the plasmon, is looked for only where the plasmon lies under 5 eV.", "At 633 nm, depending on the polarisation, it reflects 49% along a, 44% along b and 51% along c, a contrast of 7 points.", "The absorption of a small sphere of it in water has no strong, clear peak between 0.5 and 5 eV, but rises to 43 μm² per μm³ by 5 eV. The sphere's plasmon needs ε₁ near −3.5 and a small ε₂.", "From 6.11 eV to 6.68 eV, ε₁ is negative for one polarisation and positive for another, and that is the widest of several such stretches. But to count as hyperbolic it has to be larger in size than ε₂ in both, and no such range is 0.05 eV wide. Within that stretch it comes nearest at 6.50 eV, where ε is 0.39 + 11i along a, 0.22 + 8.7i along b and −0.33 + 9.0i along c."]}, "run_times": {"this_property": ["r²SCAN single point with independent-particle optics (16 atoms, 288 k-points, 124 empty bands): 54 min on 16 vCPUs (AMD EPYC)."]}}